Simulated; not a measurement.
{"formula": "SrHI3O9", "space_group": "P2_1/c", "property": "the band gap in the modified Becke–Johnson potential, a semilocal stand-in for a hybrid", "method": {"name": "the mBJ potential, starting from the crystal as relaxed in r²SCAN", "program": "VASP 6.6.1", "run_in": "mBJ", "in_general": "Tran and Blaha's potential (2009) is made for gaps. It is self-consistent on the ground state's structure and magnetic order, without spin–orbit coupling. In our tests against measured gaps, it erred by 0.2 eV without bias for 29 common s–p semiconductors, where r²SCAN was 0.55 too low. mBJ averaged 0.7 too low for wide-gap insulators, 0.4 for empty d shells and 1.3 for copper(I). Open d shells can be far off. VASP gives the potential and its levels, and our own scripts find the band edges.", "caveats": ["The authors of mBJ fitted its two parameters to the measured band gaps of 23 solids, and this crystal may have been among them."]}, "values": {"band_gap_in_mBJ_in_eV": 4.3, "excess_of_the_least_direct_gap_over_the_band_gap_in_mBJ_in_eV": 0}, "structure": {"cell": {"a": 7.085, "b": 16.1, "c": 7.385, "beta": 93.13}, "sites": [["Sr", "4e", 0.2401, 0.0437, 0.376], ["H", "4e", 0.0545, 0.63, 0.8138], ["I", "4e", 0.1515, 0.2307, 0.0324], ["I", "4e", 0.2667, 0.5256, 0.3772], ["I", "4e", 0.3814, 0.6859, 0.8641], ["O", "4e", 0.1147, 0.5144, 0.1736], ["O", "4e", 0.1401, 0.1849, 0.259], ["O", "4e", 0.1528, 0.1628, 0.6152], ["O", "4e", 0.1764, 0.0547, 0.0191], ["O", "4e", 0.1785, 0.6114, 0.769], ["O", "4e", 0.2198, 0.7455, 0.4695], ["O", "4e", 0.4094, 0.2213, 0.0129], ["O", "4e", 0.4459, 0.615, 0.0454], ["O", "4e", 0.478, 0.0245, 0.8011]], "relaxed_in": "r²SCAN", "starting_structure": "a calculated one from the Open Quantum Materials Database"}, "notes_on_the_results": {"notes": ["Band gap in mBJ, by VASP, on the structure that r²SCAN gave: 4.30 eV, direct, at the zone-boundary point k = (0.5, 0, 0). Here k is in the reciprocal axes of the conventional cell.", "The potential's strength c, which follows from the cell's mean of |∇ρ|/ρ, is 1.42. Becke and Johnson's own potential has c = 1.", "Band gap in r²SCAN itself, by our DFT code in the ground state: 3.70 eV, direct, at the zone-boundary point k = (0.5, 0, 0)."]}, "run_times": {"this_calculation": ["VASP, mBJ ground state and band-edge search (56 atoms, 12 k-points): 54 min on 16 vCPUs (AMD EPYC)."]}}